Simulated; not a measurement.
{"formula": "CoSe2", "space_group": "Pbca", "property": "relaxed structure and ground state", "method": {"name": "B3LYP", "program": "dft", "in_general": "The crystal is relaxed with density functional theory in a plane-wave PAW code, using B3LYP, a hybrid functional that was fitted to molecules, with a fifth of exact exchange, with spin. DFT starts from a learned potential's guess (PET-MAD or PET-OMat) where that lies near the starting structure, and from the starting structure too where the guess goes far. A few collinear magnetic orders are tried wherever a moment survives, and the relaxation keeps the starting symmetry unless such an order lowers it. All this is at 0 K, for perfectly ordered crystals, without zero-point energy, spin–orbit coupling, a Hubbard U or long-range dispersion forces. Here r²SCAN relaxes each crystal first and searches its magnetic orders. B3LYP then relaxes it again on a coarser k-mesh, and its energy is corrected to the usual mesh by the change that r²SCAN shows between the two. In HSE06, where we tested it, that leaves an error of about 2 meV per atom in an insulator, and up to 20 in a metal. Where both functionals give a crystal no moments and a gap of over 0.15 eV, and r²SCAN shows that the coarser mesh displaces its structure, that is corrected in the same way.", "caveats": ["The hcp Co that was compared keeps the crystal's symmetry. In our tests in HSE06, a state of its d orbitals with lower symmetry lay up to 0.11 eV per atom below that, though still above fcc Co."]}, "notes": ["The hcp Co that was compared keeps the crystal's symmetry. In our tests in HSE06, a state of its d orbitals with lower symmetry lay up to 0.11 eV per atom below that, though still above fcc Co."], "caution": "Some of these results are doubtful; see the notes after them.", "values": {"volume_Å3_per_atom": 19.61, "density_g_per_cm3": 6.12, "formation_energy_eV_per_atom": -0.316, "band_gap_eV": 0.69, "least_direct_gap_eV": 1.37, "magnetic_order": "ferromagnetic", "net_spin_moment_μB_per_formula_unit": 1.0, "largest_atomic_spin_moment_μB": 1.13}, "structure": {"cell": {"a": 5.839, "b": 5.884, "c": 6.847}, "sites": [["Co", "4a", 0, 0, 0], ["Se", "8c", 0.119, 0.1219, 0.403]], "relaxed_in": "B3LYP", "starting_structure": "a measured one from the Crystallography Open Database", "before_relaxation": {"space_group": "Pa-3", "cell": {"a": 5.859}, "sites": [["Co", "4a", 0, 0, 0], ["Se", "8c", 0.3795, 0.3795, 0.3795]]}}, "measured": ["The calculation began from the structure of COD 9012536 (Acta Chemica Scandinavica, 1969, doi:10.3891/acta.chem.scand.23-2325)."], "notes_on_the_results": {"notes": ["Relaxed CoSe₂: space group Pbca, 12 atoms in the primitive cell, 19.61 Å³ per atom, 6.12 g/cm³", "The crystal began in space group Pa-3 with 12 atoms in the primitive cell, and lost some of that symmetry.", "Neighbours: Co has 6 Se (2 at 2.42, 2 at 2.43 and 2 at 2.93 Å) [CoSe₆ octahedron, uneven bonds, angles 84 to 96°]. Se has 1 Se at 2.40 Å and 3 Co (1 at 2.42, 1 at 2.43 and 1 at 2.93 Å).", "The strongest bonds, judged by their lengths, form a three-dimensional network, which would be layers without the Co–Se bonds of 2.93 Å or more.", "Formation energy: −0.316 eV per atom, from ferromagnetic fcc Co (space group Fm-3m; B3LYP puts this form 191 meV per atom lower than hcp Co) and trigonal Se (space group P3_121).", "Magnetism: ferromagnetic, with a net moment of 1.00 μB per formula unit (μ₀M = 0.198 T). The moments within atomic spheres, whose radii are about 0.4 of each atom's shortest bond and so grow with it, are Co 1.13, Se −0.05 μB. r²SCAN searched the magnetic orders from 12 collinear starts, and its best with opposed spins was then relaxed in B3LYP too. In B3LYP that lies 8.4 meV per Co above parallel spins. r²SCAN ranked the orders without a gap, which changes the couplings, so an order that wasn't tried in B3LYP may lie lower. In r²SCAN itself, the best order with opposed spins lies 93 meV per Co above parallel spins.", "B3LYP began from r²SCAN's result, and ran on a coarser k-mesh. r²SCAN makes this crystal a metal, unlike B3LYP, so it can't correct the energy for that mesh, which may leave it off by a few meV per atom.", "r²SCAN had relaxed the crystal to 16.99 Å³ per atom.", "In our tests HSE06 gave gaps of over 1 eV to several magnetic chalcogenides of V to Ni that may really be metals. So this one's gap may be false too, and its energy and structure are less sure than usual.", "Band gap (B3LYP): 0.69 eV, indirect, from Γ to a point near k = (0.4, 0.45, 0). Both edges belong to the majority spin. The least direct gap within one spin is 1.37 eV, at a point near k = (0.32, 0.35, 0). Here k is in the reciprocal axes of the conventional cell. On this structure r²SCAN has no gap."], "on_the_method": {"caveats": ["In our tests HSE06 gave gaps of over 1 eV to several magnetic chalcogenides of V to Ni that may really be metals. So this one's gap may be false too, and its energy and structure are less sure than usual."]}}, "run_times": {"this_calculation": ["r²SCAN single point, 9 runs (12 atoms): from 8 s (250 k-points, light settings) to 27 s (432 k-points, spin-polarised) on 4 vCPUs (AMD EPYC), summing to 2.1 min.", "r²SCAN single point, 15 runs (spin-polarised): from 14 s (12 atoms, 250 k-points, light settings) to 62 s (24 atoms, 216 k-points) on 16 vCPUs, summing to 7.1 min.", "r²SCAN relaxation, 5 runs (spin-polarised): from 14 s (12 atoms, 250 k-points, 6 steps) to 1.9 min (24 atoms, 216 k-points, 6 steps) on 16 vCPUs (AMD EPYC), summing to 4.9 min.", "r²SCAN+U single point, 8 runs (12 atoms): from 6 s (32 k-points, spin-polarised, light settings) to 24 s (432 k-points, spin-polarised) on 4 vCPUs, summing to 92 s.", "r²SCAN+U single point, 6 runs (spin-polarised): from 11 s (12 atoms, 250 k-points, light settings) to 41 s (24 atoms, 128 k-points, light settings) on 16 vCPUs, summing to 2.9 min.", "r²SCAN+U search for the lowest filling of the orbitals, 2 runs (12 atoms, 3×3×3 k-mesh, spin-polarised, light settings): 7 to 15 s each on 4 vCPUs (AMD EPYC).", "B3LYP single point, 7 runs (12 atoms, spin-polarised): from 76 s to 5.9 min (both of those: 54 k-points) on 16 vCPUs, summing to 25 min.", "PBEsol+U single point, 10 runs (12 atoms, 3×3×3 k-mesh, spin-polarised): 5 to 10 s each on 4 vCPUs (AMD EPYC), summing to 70 s.", "PBEsol+U search for the lowest filling of the orbitals, 4 runs (12 atoms, 3×3×3 k-mesh, spin-polarised, light settings): 8 s to 2.3 min each on 4 vCPUs (AMD EPYC), summing to 4.0 min.", "PBEsol+U single point, 4 runs (12 atoms, 3×3×3 k-mesh, spin-polarised): 13 to 69 s each on 4 vCPUs (AMD EPYC), summing to 1.9 min.", "B3LYP single point, 3 runs (12 atoms, spin-polarised): from 51 s to 1.9 min (both of those: 54 k-points) on 16 vCPUs, summing to 4.3 min.", "B3LYP relaxation (12 atoms, 54 k-points, spin-polarised, 6 steps): 18 min on 16 vCPUs (Intel Xeon).", "B3LYP relaxation, 3 runs (12 atoms, 54 k-points, spin-polarised): from 4.2 min (2 steps) to 15 min (8 steps) on 16 vCPUs (Intel Xeon), summing to 26 min.", "r²SCAN single point with band energies, 3 runs (12 atoms, 360 k-points, spin-polarised): from 22 s (bands at 15 k-points) to 2.8 min (bands at 184 k-points) on 16 vCPUs, summing to 3.6 min.", "B3LYP single point with band energies (12 atoms, 64 k-points, bands at 4 k-points, spin-polarised): 1.8 min on 16 vCPUs (AMD EPYC).", "B3LYP single point with band energies (12 atoms, 64 k-points, bands at 4 k-points, spin-polarised): 6.4 min on 16 vCPUs (AMD EPYC).", "Together these used 27 vCPU-hours."]}}